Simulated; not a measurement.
{"formula": "DyFeC2", "space_group": "Amm2", "property": "plasma frequency and Fermi velocity", "method": {"name": "r²SCAN", "program": "Our DFT code and BoltzTraP2 26.3.1", "known_error": "In our tests on 28 metals, its plasma frequencies missed the measured ones by 13% in the median and were mostly too high, most of all in the magnets Fe and FeSn, at 1.7 and 2.6 times the measured."}, "notes": ["BoltzTraP2 interpolated the bands from 1586 irreducible k-points. The sums over the Fermi surface are at 300 K, without spin–orbit coupling, averaged over magnetic domains. The plasma frequency is Drude's, unscreened. All electrons are taken to have one mean free path λ, which isn't calculated. Correlations that make electrons heavier are left out.", "These are the figures of the magnetic order that is given, and can change much with that order.", "The remaining notes are on the crystal's structure and ground state.", "Dy is calculated as trivalent, with its 4f electrons held in the core, so their moment and levels are left out. Its PAW file is pslibrary's, regenerated with an added f projector that was set by agreement with VASP.", "r²SCAN puts the magnetic metals Cr, Fe and Co too low in energy beside many of their compounds, so one that has been made can seem unstable, most of all where that element is among its competing phases.", "r²SCAN can give a metal moments that are too large, or that the real one lacks, and can choose the wrong order."], "caution": "Some of these results are doubtful; see the notes after them.", "values": {"plasma_frequency_eV": 0.93, "rms_fermi_velocity_1e5_m_per_s": 1.71, "resistivity_times_mean_free_path_1e-16_ohm_m2": 112, "lowest_plasma_frequency_eV": 0.83, "highest_plasma_frequency_eV": 0.98, "resistivity_times_mean_free_path_along_best_axis_1e-16_ohm_m2": 105, "resistivity_times_mean_free_path_along_worst_axis_1e-16_ohm_m2": 118}, "structure": {"cell": {"a": 3.71, "b": 4.517, "c": 5.89}, "sites": [["Dy", "2a", 0, 0, 0], ["Fe", "2b", 0.5, 0, 0.406], ["C", "4e", 0.5, 0.1562, 0.7165]], "relaxed_in": "r²SCAN", "starting_structure": "a calculated one from the Materials Project"}, "ground_state": {"method": "r²SCAN", "program": "our DFT code", "energy_above_hull_meV_per_atom": 20, "magnetic_order_without_4f_moments": "antiferromagnetic"}, "notes_on_the_results": {"notes": ["The plasma frequency is 0.98 eV along b, 0.98 along c and 0.83 along a, with a root mean square of 0.93. On their own k-mesh, these sums have 0.14 states per eV and atom at the Fermi level.", "The resistivity times λ is 105 × 10⁻¹⁶ Ω m² along b, 113 along a and 118 along c, with a harmonic mean of 112.", "In this method it has few carriers, whose number rests on a slight overlap of the bands, so these figures are only rough.", "The remaining notes are on the crystal's structure and ground state.", "In its magnetic order, a distortion strains the crystal by up to 1.0% and shifts atoms by up to 0.02 Å, which is averaged out in the structure that is given."]}, "run_times": {"this_property": ["Our DFT code, r²SCAN single point with band energies, 6 runs (8 atoms, 2,304 k-points, spin-polarised): from 50 s (bands at 320 k-points) to 85 s (bands at 793 k-points) on 16 vCPUs (AMD EPYC), summing to 6.5 min.", "BoltzTraP2, band interpolation and Boltzmann transport, 3 runs (8 atoms, 8 bands): from 4 s (218 irreducible k-points) to 11 s (1,586 irreducible k-points) on 4 vCPUs, summing to 21 s.", "Together these used 1.8 vCPU-hours."]}}